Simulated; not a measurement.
{"material": "amorphous In₆₁Zn₃₀Sn₉ oxide", "family": "amorphous oxide semiconductors", "design": {"base": "In", "second": "Sn", "second_percent": 9, "third": "Zn", "third_percent": 30, "fourth": null, "fourth_percent": 0}, "nominal_atomic_percent": {"In": 25.47, "O": 58.25, "Sn": 3.76, "Zn": 12.53}, "method": "The learned potential PET-MAD-S 1.6 cooled 6 melts of about 102 atoms (starting temperature 3100 to 3400 K) at 69 to 640 K/ps, with its pressure corrected to DFT's, to 45% of their starting temperature, and then to 300 K in a few ps. r²SCAN+rVV10 then relaxed each glass's atoms and volume at 0 K. Springs kept the hot anions from pairing. So fast a quench leaves more disorder than a real glass has, and the composition may really crystallise or unmix. VASP then calculated the cells in r²SCAN+rVV10 at one k-point, without spin. A cell counts as relaxed if no force is over 0.15 eV/Å. A learned potential proposes how the ions follow a strain or a field, and directions in which it slides are pinned. That can leave one cell's modulus a fifth too high. The moduli are Voigt's averages, an upper bound. Neighbours are counted within 1.32 times the cation's usual distance to its three nearest anions, and their means are over the cations. The mean bond length averages each kind of bond's median. The formation energy is from the elements' crystals and molecules, whose runs had their own cutoff and k-meshes, with no correction. The electrons' responses are plain r²SCAN's. ε∞ is from our DFT code, by perturbation theory on a 3×3×3 mesh, with the cells as VASP had relaxed them. The ions' part of κ is VASP's, with Born charges from a finite field at one k-point. The spectrum is VASP's, of independent electrons on a 3×3×3 mesh, with the empty bands raised by HSE06's shift. Tauc's line is fitted where α is 30,000 to 200,000 per cm, and no gap is given where it ends well below the cells' lowest transitions. The index is at 633 nm, from our DFT code's ε∞, with that spectrum's dispersion.", "check_against_measurements": {"summary": "Against measurements on dense films and bulk glasses of oxides and oxynitrides, this method's mean error, and its root-mean-square error in a change, were: density 1% low and 5% (45 cases); Young's modulus 18% low and 21% (29 cases); index 1% high and 3% (34 cases); dielectric constant κ 3% low and 37% (76 cases); Tauc gap 13% low and 23% (31 cases, and 1 with no value). Over amorphous materials of all sorts, they were 1% high and 2% for 50 bond lengths, and 1% high and 13% for 53 coordination numbers. No formation energy or thermal conductivity was compared. Those cases had ε∞ from VASP's finite field at one k-point, so the index and κ with our DFT code's ε∞ haven't been compared with measurements.", "properties": {"density": {"bar": "met", "least_change_taken_as_resolved": "12%"}, "Young's modulus": {"bar": "missed, with an error in a change of 21% (23% among films), against a bar of 11% and 64% for predicting no change", "least_change_taken_as_resolved": "26%"}, "refractive index": {"bar": "missed, with an error in a change of 4.1% among films, against a bar of 3.5% and 19% for predicting no change", "least_change_taken_as_resolved": "7%"}, "dielectric constant κ": {"bar": "missed, with an error in a change of 37% (45% among films), against a bar of 15% and 90% for predicting no change", "least_change_taken_as_resolved": "57%"}, "mean bond length": {"bar": "missed, with an error in a change of 2.7% among films, against a bar of 2% and 22% for predicting no change", "least_change_taken_as_resolved": "4%"}, "mean coordination number": {"bar": "missed, with an error in a change of 13% (15% among films), against a bar of 10% and 69% for predicting no change", "least_change_taken_as_resolved": "17%"}}}, "density_g_per_cm3": {"mean": 6.589, "standard_error": 0.062, "cells": 6}, "youngs_modulus_gpa": {"mean": 104.795, "standard_error": 6.829, "cells": 6}, "refractive_index": {"mean": 2.211, "standard_error": 0.015, "cells": 4}, "static_dielectric_constant": {"mean": 15.799, "standard_error": 1.013, "cells": 4}, "mean_coordination": {"mean": 5.254, "standard_error": 0.071, "cells": 6}, "mean_bond_length_angstrom": {"mean": 2.112, "standard_error": 0.003, "cells": 6}, "formation_energy_ev_per_atom": {"mean": -1.713, "standard_error": 0.009, "cells": 6}, "reuss_lower_bound_on_youngs_modulus_gpa": 91.934, "neighbours": {"In": {"O": {"number": 5.577, "median_distance_angstrom": 2.161}}, "O": {"In": {"number": 2.437, "median_distance_angstrom": 2.161}, "Sn": {"number": 0.375, "median_distance_angstrom": 2.075}, "Zn": {"number": 0.955, "median_distance_angstrom": 2.003}}, "Sn": {"O": {"number": 5.826, "median_distance_angstrom": 2.075}}, "Zn": {"O": {"number": 4.429, "median_distance_angstrom": 2.003}}}, "notes_on_the_results": {"remarks": ["2 of the 6 melts showed Bragg peaks at first, and ended amorphous only when cooled again, faster.", "HSE06's highest filled and lowest empty levels at Γ, which may be a defect's, lie 2.18, 1.84, 2.03, 1.93 eV apart in the cells. It puts the six levels on each side of the gap 1.14 eV further apart, on average, than r²SCAN does.", "No Tauc gap is given, since the fitted line ends below the cells' lowest transitions.", "The cells' own indices are 2.166, 2.231, 2.232, 2.213, and those cells' mean density is 6.533 g/cm³.", "These cells' mean spectrum absorbs at the index's wavelength (α is about 2,000 cm⁻¹), so that figure is the real part."]}, "run_times": ["r²SCAN response to a field in our DFT code, 4 runs (100 to 103 atoms): 30 to 47 s each on one H100."]}